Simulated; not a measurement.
{"formula": "Ba2ZrS4", "space_group": "I4/mmm", "property": "relaxed structure and ground state", "method": {"name": "MS2", "program": "VASP 6.6.1", "in_general": "The crystal is relaxed with density functional theory in VASP, a plane-wave PAW code, using MS2, a meta-GGA functional, with spin. DFT starts from a learned potential's guess (PET-MAD or PET-OMat) where that lies near the starting structure, and from the starting structure too where the guess goes far. A few collinear magnetic orders are tried wherever a moment survives, and the relaxation keeps the starting symmetry unless such an order lowers it. All this is at 0 K, for perfectly ordered crystals, without zero-point energy, spin–orbit coupling, a Hubbard U or long-range dispersion forces. VASP gives the energies, forces and stresses, and our own optimiser moves the atoms and the cell, with the stress corrected for the finite cutoff. In our tests, runs on one structure settled in states up to 0.17 eV per atom apart, and volumes were up to 8% too small."}, "structure": {"cell": {"a": 4.976, "c": 15.75}, "sites": [["Ba", "4e", 0, 0, 0.3585], ["Zr", "2a", 0, 0, 0], ["S", "4c", 0, 0.5, 0], ["S", "4e", 0, 0, 0.1635]], "relaxed_in": "MS2", "starting_structure": "a calculated one from the Materials Project", "before_relaxation": {"space_group": "I4/mmm", "cell": {"a": 4.989, "c": 15.881}, "sites": [["Ba", "4e", 0, 0, 0.3582], ["Zr", "2a", 0, 0, 0], ["S", "4c", 0, 0.5, 0], ["S", "4e", 0, 0, 0.1627]]}}, "values": {"volume_Å3_per_atom": 27.85, "density_g_per_cm3": 4.21, "formation_energy_eV_per_atom": -2.109, "band_gap_eV": 0.87, "least_direct_gap_eV": 1.04, "magnetic_order": "none"}, "notes_on_the_results": {"notes": ["Relaxed Ba₂ZrS₄: space group I4/mmm, 7 atoms in the primitive cell, 27.85 Å³ per atom, 4.21 g/cm³", "Neighbours: Ba has 9 S (1 at 3.07, 4 at 3.34 and 4 at 3.54 Å). Zr has 6 S (4 at 2.49 and 2 at 2.58 Å) [ZrS₆ octahedron]. S1 has 2 Zr at 2.49 Å (180° apart) and 4 Ba at 3.34 Å. S2 has 1 Zr at 2.58 Å and 5 Ba (1 at 3.07 and 4 at 3.54 Å).", "Formation energy: −2.109 eV per atom, from bcc Ba (space group Im-3m), hcp Zr (space group P6_3/mmc) and orthorhombic S₈ (space group Fddd).", "Magnetism: no moments survive from a start with parallel spins.", "Band gap (MS2): 0.87 eV, indirect, from the zone-boundary point k = (0.5, 0.5, 0) to Γ. The least direct gap is 1.04 eV, at Γ. Here k is in the reciprocal axes of the conventional cell."]}, "run_times": {"this_calculation": ["VASP, MS2 single point, 3 runs (7 atoms): from 50 s (100 k-points) to 89 s (32 k-points, spin-polarised, light settings) on 4 vCPUs (AMD EPYC), summing to 3.5 min.", "The learned potential PET-OMat, finite-difference Hessian to precondition DFT's relaxation (7 atoms): 8 s on 4 vCPUs (AMD EPYC).", "VASP, MS2 relaxation (7 atoms, 75 k-points, 3 steps): 4.2 min on 4 vCPUs (AMD EPYC).", "VASP, MS2 single point with band energies (7 atoms, 100 k-points, bands at 73 k-points): 3.0 min on 4 vCPUs (AMD EPYC).", "Together these used 43 vCPU-minutes."]}}